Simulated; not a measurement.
{"material": "Zn0.67Mg0.33O with Se on 2.08% of the anion sites, stress-free", "series": ["Zn0.67Mg0.33O with n Se on anion sites, in a cell of 48 formula units, stress-free: the number n changes"], "method": "Plane-wave PAW DFT in our DFT code, with static nuclei, in a neutral periodic cell of 48 formula units, Zn32Mg16O47Se. Structures were searched with the learned potential PET-MAD, which also proposed the steps, and relaxed on r²SCAN+rVV10's forces at the k-point (¼, ¼, ¼). Values in r²SCAN, PBEsol and LDA are each relaxed again in that functional, on its own lattice, and HSE06's are single points on the r²SCAN+rVV10 structures. Energies, gaps and charges are taken on four k-points that include Γ, after a search for lower electronic states, which also tries spin in the main method, and in the others if the gap is narrow. A gap is between the last filled and the first empty level there, a defect's included. The smooth cutoff is centred at 570 eV, or 510 eV in HSE06. The cell's size and c/a are free, and it keeps its hexagonal shape. The cations are in one fixed quasi-random arrangement. Coordinations are Hoppe's effective ones, with their weighted bond lengths. The dopants' and vacancies' sites aren't searched again in the reversed state, so it can differ in energy. Uniform reversal is a climbing elastic band on which the columns of atoms along c are held in step. The atoms are otherwise free. A barrier is its top over the starting state. That top wasn't tested for a second unstable direction, so a lower way may lie beside it. The polarisation is half the charge that a reversal moves along c, by Berry phases. Those phases, and the images' and the reversed state's energies, are at (¼, ¼, ¼). The steepest slope is the field along c at which the band's own path would run downhill throughout. Nothing is relaxed in a field, so it only estimates the intrinsic coercive field. Real films switch by nuclei and moving walls, at lower fields. The free path holds no atoms, and its barrier depends on the cell's size. It was searched with PET-MAD, on which its way between the saddles rests. The other methods have only the saddle that is highest in the main one.", "known_errors": ["The checks against measurements give mean differences, for r²SCAN+rVV10 unless another method is named. Our marks were set beforehand. A value's is in brackets, and changes between compositions or stresses have to be within 50% of their size, with 80% going the right way.", "The polarisation, against the remanent one of AlScN, AlBN, AlYN, AlGdN, GaScN and ZnMgO films: 7% off on 15 values (mark 10%); the changes are 37% off; 6 of 6 go the right way. This met our marks.", "The steepest slope of a uniform reversal's energy against its polarisation, in stress-free cells, against alloy films' coercive fields: 4.0 times as large on 9 values (mark 50%). This missed our marks. In clamped AlScN it's 6 times. Films switch by nuclei and moving walls.", "That slope's relative changes, against those of coercive fields: the changes are 39% off; 12 of 14 go the right way. This met our marks.", "Barriers have no measured values. Other dopants weren't checked, nor the effects of vacancies.", "VASP's r²SCAN+rVV10 differs by 1% on 6 barriers (of 228 meV per formula unit on average).", "In undoped crystals, on 24 barriers (of 409 meV per formula unit on average), the differences from the RPA are 3% for r²SCAN+rVV10, 4% for r²SCAN, 8% for PBEsol, 4% for LDA and 2% for HSE06.", "The free path is searched twice, the second time harder, and the lower sound one is kept. ", "Our DFT code warns that the Berry phases' mesh is coarse, but 2×2×4 k-points changed 7 polarisations by 0.2% at most.", "Another quasi-random arrangement of the dopants changed 12 uniform barriers by 4% on average, and 19 meV per formula unit at most."], "starting_state": {"r²SCAN+rVV10": {"a_A": 3.254, "c_A": 5.179, "c_over_a": 1.591, "mean_u": 0.3834, "least_and_most_buckling_of_a_column_A": [0.4, 0.63], "volume_per_cation_site_A3": 23.75, "by_element": {"Zn": {"coordination": 3.9, "bond_A": 1.976, "bader_charge_e": 1.26}, "Mg": {"coordination": 4.0, "bond_A": 1.966, "bader_charge_e": 1.74}, "O": {"coordination": 4.0, "bond_A": 1.971, "bader_charge_e": -1.43}, "Se": {"coordination": 4.0, "bond_A": 2.343, "bader_charge_e": -0.93}}}, "gap_eV": {"r²SCAN+rVV10": 1.85, "HSE06": 2.88}}, "uniform_reversal": {"by the layered hexagonal structure": {"motion": "Each buckled layer flattens, and buckles the other way.", "barrier_meV_per_formula_unit": {"r²SCAN+rVV10": 65.9, "r²SCAN": 75.6, "PBEsol": 75.0, "LDA": 71.8, "HSE06": 86.9}, "polarisation_uC_per_cm2": {"r²SCAN+rVV10": 80.5, "r²SCAN": 80.4, "PBEsol": 80.7, "LDA": 82.8}, "steepest_slope_as_a_field_there_and_back_MV_per_cm": {"r²SCAN+rVV10": [12.5, 11.4], "r²SCAN": [13.7, 12.7], "PBEsol": [13.0, 11.8], "LDA": [13.2, 12.1]}, "reversed_state's_energy_meV_per_formula_unit": {"r²SCAN+rVV10": 7.4, "r²SCAN": 7.5, "PBEsol": 8.2, "LDA": 8.2}, "r²SCAN+rVV10": {"anions'_mean_travel_against_the_cations_A": 1.197, "effective_charge_of_an_anion_over_that_travel_e": -1.99, "images": {"charge_switched_uC_per_cm2": [0.0, 6.3, 15.0, 27.0, 43.0, 64.0, 80.5, 98.9, 119.0, 134.5, 146.0, 154.6, 161.0], "energy_meV_per_formula_unit": [0.0, 5.7, 21.1, 41.5, 59.2, 66.0, 64.9, 65.5, 59.7, 44.6, 26.7, 12.8, 7.4], "largest_force_left_eV_per_A": 0.03}}, "top": {"r²SCAN+rVV10": {"a_A": 3.433, "c_A": 4.458, "c_over_a": 1.298, "mean_u": 0.4776, "least_and_most_buckling_of_a_column_A": [0.1, 0.11], "volume_per_cation_site_A3": 22.75, "by_element": {"Zn": {"coordination": 4.2, "bond_A": 2.019, "bader_charge_e": 1.28}, "Mg": {"coordination": 4.5, "bond_A": 2.022, "bader_charge_e": 1.74}, "O": {"coordination": 4.4, "bond_A": 2.019, "bader_charge_e": -1.45}, "Se": {"coordination": 4.7, "bond_A": 2.342, "bader_charge_e": -0.97}}}, "gap_eV": {"r²SCAN+rVV10": 1.77, "HSE06": 2.81}}}}, "lowest_free_path_found": {"search": "PET-MAD relaxed 10 paths, towards 1 reversed state. The one that was kept, by its r²SCAN+rVV10 top, began as the route by the layered hexagonal structure, taken by single columns. It has 20 high summits in PET-MAD, of which r²SCAN+rVV10 refined 1.", "barrier_meV_per_formula_unit": {"r²SCAN+rVV10": 61.8, "r²SCAN": 58.0, "PBEsol": 55.6, "LDA": 61.2, "HSE06": 53.7}, "r²SCAN+rVV10": {"barrier_eV_per_cell": 2.97, "barrier_over_the_lowest_uniform_one": 0.94, "columns_at_the_top": {"under a fifth of the way": 14, "on their way": 1, "over four fifths of the way": 9}}, "top": {"r²SCAN+rVV10": {"a_A": 3.285, "c_A": 5.172, "c_over_a": 1.574, "mean_u": 0.4798, "least_and_most_buckling_of_a_column_A": [-0.61, 0.62], "volume_per_cation_site_A3": 24.16, "by_element": {"Zn": {"coordination": 3.9, "bond_A": 1.973, "bader_charge_e": 1.27}, "Mg": {"coordination": 3.9, "bond_A": 1.964, "bader_charge_e": 1.74}, "O": {"coordination": 3.9, "bond_A": 1.969, "bader_charge_e": -1.43}, "Se": {"coordination": 4.2, "bond_A": 2.366, "bader_charge_e": -0.97}}}, "gap_eV": {"r²SCAN+rVV10": 1.82, "HSE06": 2.86}}}, "changes": {"from": "ZnO with Mg on 33.3% of the cation sites, stress-free", "the barrier to uniform reversal by the layered hexagonal structure, in meV per formula unit": {"r²SCAN+rVV10": 14.7, "r²SCAN": 15.8, "PBEsol": 15.7, "LDA": 15.4, "HSE06": 16.9, "methods_agree_on_the_sign": "yes"}, "the barrier on the lowest free path found, in meV per formula unit": {"r²SCAN+rVV10": 10.7, "r²SCAN": -1.8, "PBEsol": -3.7, "LDA": 4.9, "HSE06": -16.3, "methods_agree_on_the_sign": "no", "note": "The two paths differ in kind, as only one has its rows in step at its top."}, "the polarisation that reverses by the layered hexagonal structure, in μC/cm²": {"r²SCAN+rVV10": -2.0, "r²SCAN": -1.8, "PBEsol": -1.9, "LDA": -2.1, "methods_agree_on_the_sign": "yes"}}, "r²SCAN+rVV10_structure_at_the_top_by_the_layered_hexagonal_structure": {"cell_A": [[10.299, 0.0, 0.0], [0.0, 11.892, 0.0], [0.0, 0.0, 8.915]], "fractional_positions": {"Zn": "0.0000 0.0012 0.9769; 0.1701 0.2441 0.9788; 0.0003 0.1653 0.2295; 0.0004 0.0003 0.4763; 0.1670 0.2513 0.4748; 0.9997 0.1695 0.7238; 0.1944 0.4032 0.7370; 0.9980 0.6745 0.2196; 0.1661 0.9197 0.2267; 0.9995 0.4991 0.4455; 0.0000 0.6924 0.7324; 0.1677 0.9222 0.7270; 0.3358 0.1667 0.2311; 0.5014 0.4155 0.2324; 0.5019 0.2495 0.4803; 0.3385 0.5017 0.9837; 0.4988 0.7492 0.9766; 0.5019 0.9142 0.2261; 0.5009 0.7486 0.4771; 0.4987 0.9117 0.7278; 0.8317 0.2445 0.9811; 0.6643 0.1640 0.2247; 0.6650 0.9981 0.4791; 0.8312 0.2491 0.4718; 0.6620 0.1633 0.7286; 0.8067 0.4025 0.7371; 0.6613 0.5009 0.9810; 0.8322 0.9184 0.2270; 0.6697 0.5004 0.4727; 0.8324 0.7508 0.4762; 0.6675 0.6663 0.7298; 0.8333 0.9231 0.7273", "Mg": "0.1726 0.4120 0.2182; 0.0002 0.5019 0.9948; 0.1677 0.7538 0.9815; 0.1652 0.7536 0.4711; 0.3342 0.0000 0.9792; 0.4993 0.2511 0.9728; 0.3349 0.9986 0.4740; 0.3369 0.1631 0.7227; 0.5001 0.4170 0.7202; 0.3357 0.6683 0.2298; 0.3330 0.4994 0.4692; 0.3319 0.6656 0.7231; 0.6658 0.9991 0.9742; 0.8265 0.4123 0.2175; 0.8321 0.7544 0.9774; 0.6654 0.6679 0.2240", "O": "0.9988 0.0002 0.2173; 0.1682 0.2432 0.2152; 0.0000 0.1675 0.4700; 0.1715 0.4130 0.4453; 0.0008 0.0019 0.7140; 0.1713 0.2446 0.7162; 0.0003 0.1677 0.9615; 0.1735 0.4144 0.9863; 0.9995 0.4989 0.2108; 0.1722 0.7531 0.2159; 0.9982 0.6740 0.4512; 0.1672 0.9194 0.4636; 0.1699 0.7568 0.7141; 0.0008 0.6725 0.9779; 0.1673 0.9195 0.9680; 0.3359 0.0011 0.2183; 0.4990 0.2512 0.2079; 0.3362 0.1658 0.4744; 0.5016 0.4147 0.4748; 0.3360 0.9979 0.7125; 0.5004 0.2505 0.7233; 0.3360 0.1640 0.9571; 0.4985 0.4172 0.9555; 0.3387 0.5024 0.2257; 0.4993 0.7496 0.2158; 0.3313 0.6680 0.4675; 0.5010 0.9149 0.4658; 0.3378 0.5007 0.7050; 0.5005 0.7463 0.7158; 0.3310 0.6661 0.9631; 0.4984 0.9150 0.9662; 0.6654 0.9988 0.2081; 0.8329 0.2438 0.2171; 0.6640 0.1634 0.4638; 0.8277 0.4126 0.4462; 0.6629 0.9985 0.7231; 0.8271 0.2438 0.7134; 0.6645 0.1657 0.9673; 0.8280 0.4135 0.9847; 0.6619 0.5015 0.2163; 0.8281 0.7542 0.2072; 0.6682 0.6671 0.4598; 0.8319 0.9177 0.4681; 0.6624 0.5021 0.7148; 0.8286 0.7566 0.7238; 0.6667 0.6670 0.9719; 0.8343 0.9203 0.9640", "Se": "0.0001 0.4984 0.7057"}}, "run_times": ["one route's r²SCAN+rVV10 relaxations and elastic bands in our DFT code, with starts and steps from PET-MAD (96 atoms): 776 s on 8 vCPUs (AMD EPYC 9755).", "a search for paths with PET-MAD, and its r²SCAN+rVV10 saddles in our DFT code, 2 runs (96 atoms): 1,560 to 4,858 s each on 16 vCPUs (Intel Xeon 6975P-C).", "r²SCAN+rVV10 single points in our DFT code, with a search for lower electronic states and Bader charges (96 atoms): 857 s on 8 vCPUs (AMD EPYC 9755).", "the phases, bands and saddle relaxed again in r²SCAN, in our DFT code, with steps from PET-MAD (96 atoms): 573 s on 8 vCPUs (AMD EPYC 9755).", "r²SCAN single points in our DFT code, with a search for lower electronic states (96 atoms): 162 s on 8 vCPUs (AMD EPYC 9755).", "the phases, bands and saddle relaxed again in PBEsol, in our DFT code, with steps from PET-MAD (96 atoms): 396 s on 8 vCPUs (AMD EPYC 9755).", "PBEsol single points in our DFT code, with a search for lower electronic states (96 atoms): 136 s on 8 vCPUs (AMD EPYC 9755).", "the phases, bands and saddle relaxed again in LDA, in our DFT code, with steps from PET-MAD (96 atoms): 458 s on 8 vCPUs (AMD EPYC 9755).", "LDA single points in our DFT code, with a search for lower electronic states (96 atoms): 106 s on 8 vCPUs (AMD EPYC 9755).", "HSE06 single points in our DFT code, with a search for lower electronic states (96 atoms): 58 s on one H100.", "r²SCAN+rVV10 single points in our DFT code, with a search for lower electronic states and Berry phases (96 atoms): 229 s on 8 vCPUs (AMD EPYC 9755).", "r²SCAN single points in our DFT code, with a search for lower electronic states and Berry phases (96 atoms): 271 s on 8 vCPUs (AMD EPYC 9755).", "PBEsol single points in our DFT code, with a search for lower electronic states and Berry phases (96 atoms): 201 s on 8 vCPUs (AMD EPYC 9755).", "LDA single points in our DFT code, with a search for lower electronic states and Berry phases (96 atoms): 183 s on 8 vCPUs (AMD EPYC 9755)."]}